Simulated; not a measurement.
{"material": "amorphous Hf₅₀La₃₉Si₁₁ oxynitride with 13% N", "nominal_atomic_percent": {"Hf": 18.55, "La": 14.47, "N": 8.18, "O": 54.72, "Si": 4.08}, "how_its_cells_were_made": "The learned potential PET-MAD-S 1.6 cooled 6 melts of about 97 atoms (starting temperature 4300 to 4500 K) at 95 to 99 K/ps, with its pressure corrected to DFT's, to 45% of their starting temperature, and then to 300 K in a few ps. VASP, in r²SCAN+rVV10 without spin, then relaxed each glass's atoms and volume at 0 K. Springs kept the hot anions from pairing. So fast a quench leaves more disorder than a real glass has, and the composition may really crystallise or unmix.", "cell": "Number 5 of 6. One cell's values scatter about the glass's.", "atoms_in_the_cell": {"Hf": 18, "La": 14, "N": 8, "O": 53, "Si": 4}, "structure": {"method": "A learned potential's quench, last relaxed in r²SCAN+rVV10 by our DFT code.", "cubic_cell_side_angstrom": 11.152, "positions_angstrom": {"Hf": [[8.22, 4.45, 0.11], [9.36, 1.4, 4.05], [5.38, 4.36, 4.72], [2.65, 5.79, 4.55], [7.39, 6.53, 6.1], [7.55, 10.33, 9.2], [3.55, 0.49, 6.88], [9.1, 7.74, 8.53], [8.37, 6.67, 3.0], [10.97, 4.67, 2.58], [10.06, 7.02, 0.32], [1.91, 7.93, 0.94], [1.33, 7.26, 8.29], [4.77, 5.63, 1.07], [5.21, 7.3, 3.66], [0.49, 1.96, 7.25], [2.94, 4.1, 7.51], [9.98, 4.69, 8.4]], "La": [[4.34, 2.15, 10.63], [6.73, 8.34, 0.47], [10.12, 10.29, 6.45], [4.07, 10.63, 2.46], [10.18, 10.1, 1.73], [1.79, 9.29, 4.96], [1.39, 10.38, 9.33], [9.54, 1.7, 10.02], [7.43, 2.51, 7.04], [4.66, 8.33, 8.08], [1.42, 4.66, 10.57], [6.77, 9.86, 5.29], [5.96, 5.22, 9.04], [1.81, 2.1, 3.95]], "N": [[10.84, 6.39, 9.37], [4.3, 5.4, 3.26], [0.77, 6.21, 1.24], [8.91, 8.11, 1.71], [9.24, 5.33, 1.63], [8.2, 9.43, 7.48], [3.78, 4.95, 5.93], [9.46, 6.21, 6.79]], "O": [[1.03, 6.36, 6.08], [0.1, 8.72, 0.23], [10.77, 8.31, 5.26], [0.17, 0.67, 0.34], [7.06, 7.05, 8.03], [1.85, 2.22, 10.29], [10.15, 3.91, 10.38], [1.51, 11.12, 6.93], [1.4, 4.41, 3.9], [10.95, 8.75, 8.13], [3.55, 4.26, 0.29], [5.71, 0.3, 3.92], [5.66, 7.66, 5.69], [3.82, 7.46, 1.48], [8.04, 4.1, 9.03], [2.73, 5.8, 8.62], [4.29, 2.62, 3.99], [9.76, 2.79, 7.62], [10.62, 11.03, 3.84], [5.74, 9.05, 2.89], [8.09, 7.9, 4.67], [6.76, 2.73, 4.53], [8.69, 8.87, 10.11], [2.43, 2.35, 6.52], [3.48, 0.36, 8.86], [8.22, 0.61, 2.55], [4.4, 3.37, 8.61], [5.82, 0.85, 1.05], [6.52, 4.71, 6.56], [11.02, 1.79, 5.46], [5.84, 9.59, 9.68], [8.35, 0.68, 5.65], [2.97, 0.11, 4.57], [10.76, 0.52, 8.47], [2.65, 1.18, 1.42], [0.85, 3.9, 8.07], [1.84, 9.38, 2.33], [8.03, 2.43, 0.66], [5.23, 6.78, 10.53], [6.19, 4.34, 0.15], [8.31, 6.35, 10.43], [0.85, 3.11, 1.43], [6.48, 6.59, 1.98], [3.28, 7.72, 4.3], [5.22, 1.59, 6.22], [6.83, 5.72, 4.24], [10.21, 6.01, 4.11], [2.48, 8.6, 7.31], [4.82, 10.11, 6.66], [10.09, 3.03, 3.29], [8.15, 11.05, 0.1], [7.47, 1.13, 8.86], [2.24, 8.17, 9.99]], "Si": [[10.61, 6.71, 5.57], [1.34, 1.77, 0.62], [5.48, 1.7, 4.6], [7.44, 0.98, 1.15]]}}, "density": {"method": "The volume that VASP's r²SCAN+rVV10 gave after the learned potential's quench.", "known_error": "It was 4% from the measured density (root mean square) in 45 oxide glasses and dense films.", "g_per_cm3": 7.46}, "thermal_conductivity": {"method": "Calculated by the harmonic theory of Allen and Feldman, in r²SCAN+rVV10 without spin, by our plane-wave PAW DFT code. That relaxed the cell's atoms again at its volume, to 0.003 eV/Å, and found its force constants by perturbation theory, at 500 eV and Γ. They were interpolated to 4×4×4 wavevectors, with the long-ranged forces of the Born charges. A mode's diffusivity sums its couplings to the others by the heat flux, and we gave that sum's delta function a Gaussian's standard deviation of 1 meV, which is four spacings of the lower half of the modes. The modes have Bose–Einstein statistics, and the structure is frozen at every temperature. Anharmonicity, the long free paths of sound waves, any electrons' heat and a film's interfaces are left out.", "known_error": "It usually reads low, and it failed its check on films. For about 55 bulk oxide glasses at room temperature, it gave a median 0.8 of the measured value, and 0.65 to 1.1 for eight in ten. About a quarter of those were measured as diffusivities, which we multiplied by our own heat capacities. For 19 oxide and nitride films the median was 0.8 too, but that range was 0.5 to 1.6, and it predicted the changes between one laboratory's films no better than assuming none. In–Zn and In–Ga–Zn oxides read 0.45 to 0.75, and no oxide of Hf or Zr could be checked. Other temperatures are nearly unchecked, and the cold values can be much lower still, as Si₃N₄'s was at 100 K.", "at_300_k_w_per_m_k": 0.709, "along_x_y_and_z_at_300_k_w_per_m_k": [0.72, 0.75, 0.656], "by_temperature_w_per_m_k": {"100 K": 0.385, "150 K": 0.51, "200 K": 0.601, "250 K": 0.664, "300 K": 0.709, "400 K": 0.764, "500 K": 0.794, "600 K": 0.812}}, "dielectric_response": {"method": "Perturbation theory in r²SCAN+rVV10 by our DFT code, on a shifted 2×2×2 mesh, with the ions' part from the harmonic modes at Γ. One soft mode can dominate that part in a cell.", "known_error": "These weren't themselves checked against measurements. In 356 oxide cells both constants were a median 2% above those of a method in VASP, whose static constant erred by about 25% against measured oxides. That one was 1.6 to 1.8 times too high for five of nine films with much La or Zr, and only 0.4 to 0.6 of the four highest measured constants, those of Nb₂O₅, SrTa₂O₆, LaLuO₃ and a bismuth borate.", "electronic_dielectric_constant": 4.38, "static_dielectric_constant": 25.2, "mean_born_charges_e": {"Hf": 4.63, "La": 4.19, "N": -3.07, "O": -2.47, "Si": 3.4}}, "run_times": ["r²SCAN+rVV10 relaxation, perturbation theory with a field and Allen–Feldman sums in our DFT code (97 atoms): 663 s on 16 vCPUs (AMD EPYC)."]}